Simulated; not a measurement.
{"material": "amorphous Si₂₉Te₃₉S₃₂", "family": "selector and phase-change alloys", "design": {"base": "Te", "second": "Si", "second_percent": 29, "third": "S", "third_percent": 32, "fourth": null, "fourth_percent": 0}, "nominal_atomic_percent": {"S": 32.0, "Si": 29.0, "Te": 39.0}, "method": "One cell of this glass, which learned potentials quenched from the melt and DFT then relaxed. One cell's values scatter about the glass's. The melts were cooled under a load, which was chosen to bring six trial glasses near their measured densities. So fast a quench leaves more disorder than a real glass has, and the composition may really crystallise or unmix. VASP then calculated the cells in r²SCAN+rVV10 at one k-point, without spin. A learned potential proposes how the ions follow a strain or a field, and directions in which it slides are pinned. That can leave one cell's modulus a fifth too high. The moduli are Voigt's averages, an upper bound. Neighbours are counted within 0.4 Å of the sum of their covalent radii but not across four-membered rings, and their means are over the atoms. The mean bond length averages each kind of bond's median. The formation energy is from the elements' crystals and molecules, with no correction. The electrons' responses are plain r²SCAN's. The spectrum is of independent electrons on a finer mesh, with the empty bands raised by HSE06's shift. Tauc's line is fitted where α is 100,000 to 400,000 per cm. The index is at 1550 nm, from that spectrum alone. The index leaves out the defects' absorption, below the Tauc gap or under 0.25 eV in r²SCAN. A nearly gapless cell's index can be a fifth from the others'.", "check_against_measurements": {"summary": "Against measurements on chalcogenide films and glasses, this method's mean error, and its root-mean-square error in a change, were: density 3% low and 4% (32 cases, and 1 with no value); Young's modulus 14% low and 20% (32 cases); index 7% high and 11% (18 cases); dielectric constant κ 4% high and 24% (8 cases, and 2 with no value); Tauc gap 22% low and 29% (27 cases). Over amorphous materials of all sorts, they were 1% high and 2% for 50 bond lengths, and 1% high and 13% for 53 coordination numbers. Between like materials the Tauc gap did no better than predicting no change. There were too few cases to judge dielectric constant κ. No formation energy or thermal conductivity was compared.", "properties": {"density": {"bar": "met", "least_change_taken_as_resolved": "10%"}, "Young's modulus": {"bar": "missed, with an error in a change of 20%, against a bar of 13% and 44% for predicting no change", "least_change_taken_as_resolved": "22%"}, "refractive index": {"bar": "missed, with an error in a change of 11%, against a bar of 3.5% and 22% for predicting no change", "least_change_taken_as_resolved": "13%"}, "mean bond length": {"bar": "missed, with an error in a change of 2.7% among films, against a bar of 2% and 22% for predicting no change", "least_change_taken_as_resolved": "4%"}, "mean coordination number": {"bar": "missed, with an error in a change of 13% (15% among films), against a bar of 10% and 69% for predicting no change", "least_change_taken_as_resolved": "17%"}}, "failed": {"Tauc gap, between like materials": "an error in a change of 29%, against a bar of 9% and 24% for predicting no change"}}, "atoms_in_the_cell": {"S": 32, "Si": 29, "Te": 39}, "density_g_per_cm3": 3.528, "youngs_modulus_gpa": 16.579, "mean_coordination": 2.6, "mean_bond_length_angstrom": 2.366, "formation_energy_ev_per_atom": -0.283, "static_dielectric_constant": 7.983, "refractive_index": 2.478, "tauc_gap_ev": 1.362, "bulk_modulus_gpa": 11.281, "shear_modulus_gpa": 6.605, "electronic_dielectric_constant": 6.17, "hse06_gap_between_levels_at_gamma_ev": 1.493, "failures": [], "structure_from_the_learned_potential": {"cubic_cell_side_angstrom": 14.76, "positions_angstrom": {"S": [[12.411, 12.336, 10.474], [7.02, 2.524, 6.607], [4.025, 9.913, 1.566], [12.735, 7.082, 10.613], [4.893, 8.027, 8.26], [13.651, 0.771, 10.98], [6.47, 1.184, 2.459], [6.323, 8.549, 13.534], [13.473, 3.355, 8.764], [4.661, 14.689, 11.252], [1.508, 13.745, 10.701], [6.788, 1.548, 13.431], [13.071, 7.21, 14.114], [11.109, 9.584, 12.42], [0.774, 5.603, 0.947], [4.736, 12.815, 4.198], [4.643, 4.667, 8.027], [13.289, 4.034, 12.346], [14.347, 9.864, 12.164], [5.155, 6.168, 11.164], [1.13, 6.472, 12.147], [5.242, 9.226, 4.782], [7.672, 5.671, 8.577], [9.647, 0.743, 5.589], [9.191, 14.485, 0.781], [3.568, 10.921, 6.836], [1.766, 8.503, 14.584], [7.733, 8.55, 10.404], [10.797, 3.917, 6.653], [7.189, 8.631, 2.082], [6.961, 2.258, 10.123], [10.415, 3.506, 3.438]], "Si": [[4.715, 13.406, 9.497], [12.847, 2.709, 10.701], [7.371, 14.063, 1.839], [6.658, 0.612, 11.508], [6.231, 9.464, 9.144], [3.892, 10.904, 4.725], [2.447, 13.627, 8.748], [0.426, 4.433, 9.504], [12.843, 8.355, 12.325], [10.949, 2.371, 5.187], [4.097, 13.288, 2.167], [8.691, 0.549, 13.617], [7.517, 1.316, 8.302], [4.064, 6.559, 2.345], [14.184, 5.616, 11.211], [4.335, 0.843, 2.314], [13.11, 11.217, 8.746], [6.841, 7.29, 11.893], [5.18, 8.572, 2.764], [7.036, 7.322, 0.399], [0.88, 0.968, 10.154], [12.612, 11.12, 12.211], [0.423, 6.943, 14.085], [2.448, 10.428, 2.954], [1.95, 7.299, 1.593], [10.826, 5.09, 4.857], [6.594, 4.554, 7.095], [5.646, 6.216, 9.094], [1.694, 11.83, 7.395]], "Te": [[7.526, 10.18, 7.118], [12.621, 12.828, 14.038], [10.963, 9.696, 1.776], [3.487, 2.166, 0.332], [13.338, 1.55, 5.06], [8.468, 5.468, 12.483], [5.803, 12.722, 0.4], [3.258, 1.348, 4.551], [6.861, 5.58, 4.782], [13.751, 6.984, 6.803], [12.813, 0.244, 2.701], [10.341, 2.558, 10.712], [5.503, 5.316, 0.689], [13.181, 13.274, 7.281], [10.64, 2.115, 13.473], [13.342, 10.865, 1.077], [9.266, 7.012, 5.027], [9.415, 6.642, 0.019], [1.562, 0.987, 7.72], [7.986, 12.491, 3.771], [2.066, 3.077, 10.931], [9.392, 11.56, 8.554], [0.586, 10.071, 8.841], [4.99, 11.131, 10.616], [1.156, 0.872, 14.477], [1.692, 12.555, 1.848], [10.632, 12.727, 4.651], [0.293, 12.49, 5.415], [13.824, 2.142, 0.959], [1.362, 5.819, 7.628], [11.287, 10.039, 4.487], [1.743, 3.531, 3.966], [13.163, 5.922, 4.322], [3.597, 5.487, 4.587], [0.806, 8.617, 3.459], [11.308, 9.57, 8.143], [8.469, 13.65, 11.713], [10.057, 0.832, 8.119], [6.545, 13.796, 7.788]]}}, "structure_relaxed_by_dft": {"cubic_cell_side_angstrom": 14.749, "positions_angstrom": {"S": [[12.426, 12.322, 10.432], [7.043, 2.523, 6.576], [3.99, 9.952, 1.581], [12.738, 7.09, 10.593], [4.905, 8.012, 8.268], [13.631, 0.768, 10.929], [6.509, 1.162, 2.499], [6.401, 8.529, 13.486], [13.471, 3.384, 8.719], [4.673, 14.634, 11.242], [1.518, 13.741, 10.732], [6.806, 1.512, 13.429], [13.028, 7.217, 14.096], [11.076, 9.595, 12.393], [0.738, 5.624, 0.962], [4.696, 12.83, 4.246], [4.63, 4.651, 8.003], [13.272, 4.029, 12.295], [14.315, 9.867, 12.164], [5.255, 6.094, 11.138], [1.129, 6.45, 12.161], [5.213, 9.219, 4.774], [7.679, 5.659, 8.46], [9.636, 0.725, 5.639], [9.212, 14.477, 0.802], [3.555, 10.863, 6.845], [1.729, 8.522, 14.571], [7.794, 8.488, 10.329], [10.741, 3.971, 6.667], [7.153, 8.628, 2.063], [6.925, 2.241, 10.132], [10.414, 3.462, 3.456]], "Si": [[4.728, 13.381, 9.477], [12.838, 2.715, 10.644], [7.396, 14.041, 1.851], [6.665, 0.576, 11.508], [6.282, 9.428, 9.106], [3.873, 10.911, 4.735], [2.444, 13.579, 8.778], [0.428, 4.456, 9.468], [12.808, 8.364, 12.307], [10.906, 2.375, 5.244], [4.093, 13.318, 2.204], [8.7, 0.513, 13.621], [7.502, 1.346, 8.304], [4.016, 6.58, 2.321], [14.181, 5.623, 11.185], [4.368, 0.878, 2.333], [13.091, 11.165, 8.719], [6.915, 7.265, 11.853], [5.146, 8.586, 2.747], [7.04, 7.304, 0.395], [0.877, 0.954, 10.15], [12.591, 11.118, 12.183], [0.394, 6.952, 14.077], [2.416, 10.476, 2.959], [1.909, 7.326, 1.586], [10.769, 5.076, 4.839], [6.554, 4.531, 7.038], [5.677, 6.188, 9.055], [1.702, 11.794, 7.411]], "Te": [[7.561, 10.2, 7.084], [12.62, 12.835, 14.01], [11.021, 9.666, 1.727], [3.462, 2.212, 0.392], [13.307, 1.559, 5.169], [8.549, 5.458, 12.504], [5.797, 12.707, 0.441], [3.348, 1.468, 4.576], [6.769, 5.5, 4.689], [13.782, 7.139, 6.773], [12.807, 0.218, 2.823], [10.321, 2.577, 10.676], [5.439, 5.34, 0.66], [13.165, 13.241, 7.265], [10.654, 2.061, 13.427], [13.385, 10.861, 1.033], [9.154, 6.962, 4.879], [9.422, 6.608, 0.101], [1.559, 0.938, 7.719], [8.012, 12.498, 3.808], [2.051, 3.079, 10.913], [9.425, 11.538, 8.569], [0.576, 10.018, 8.821], [5.093, 11.115, 10.597], [1.133, 0.883, 14.517], [1.68, 12.629, 1.856], [10.643, 12.634, 4.704], [0.334, 12.504, 5.424], [13.776, 2.093, 1.016], [1.342, 5.835, 7.584], [11.326, 9.95, 4.443], [1.66, 3.491, 3.942], [13.073, 6.041, 4.342], [3.436, 5.541, 4.54], [0.752, 8.674, 3.434], [11.297, 9.486, 8.202], [8.465, 13.59, 11.742], [10.049, 0.866, 8.166], [6.564, 13.795, 7.784]]}}, "run_times": ["melt and quench on a learned NEP in LAMMPS, and an anneal on PET-MAD-S 1.6, 6 runs (100 atoms): 636 to 685 s each on 4 vCPUs (Intel Xeon).", "r²SCAN+rVV10 relaxation in VASP, 6 runs (100 atoms): 364 to 888 s each on 16 vCPUs (AMD EPYC, Intel Xeon).", "r²SCAN response to a field in VASP, 3 runs (100 atoms): 1,116 to 6,728 s each on 16 vCPUs (AMD EPYC, Intel Xeon).", "r²SCAN+rVV10 force constants in VASP, 2 runs (100 atoms): 586 to 594 s each on 16 vCPUs (Intel Xeon).", "r²SCAN+rVV10 elastic constants in VASP, 6 runs (100 atoms): 955 to 1,982 s each on 16 vCPUs (AMD EPYC, Intel Xeon).", "HSE06 levels in VASP, 4 runs (100 atoms): 148 to 274 s each on 16 vCPUs (AMD EPYC, Intel Xeon).", "r²SCAN optical spectrum in VASP, 4 runs (100 atoms): 477 to 952 s each on 16 vCPUs (AMD EPYC, Intel Xeon).", "r²SCAN response to a field in VASP, with no result: 6,300 s on 16 vCPUs (Intel Xeon)."]}